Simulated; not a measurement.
{"material": "Mg on GaN(0001)", "family": "contacts to nitride semiconductors", "design": {"semiconductor": "GaN", "face": "(0001)", "contact": "Mg"}, "name": "Mg on GaN(0001)", "semiconductor": "GaN", "semiconductor_face": "(0001)", "contact": "Mg", "contact_structure": "hcp", "contact_space_group": "P6_3/mmc", "spin": "none, so any magnetic order is left out", "terminating_element": null, "segregated_element": null, "method": "Periodic cells of alternating semiconductor and contact, each with two interfaces and its own orientation of the contact, which takes the strain. The learned potential PET-MAD chose each cell's endings and arrangement. Our DFT code then relaxed all but the semiconductor's middle in r²SCAN (PAW, 480 eV). A barrier joins r²SCAN's Fermi level to the bulk's HSE06 band edges through the electrostatic potential in that middle, with spin–orbit coupling in the valence edge. It is the named face's, and the interface energy is the mean of that face's and the opposite one's. The interface energy is against the bulk semiconductor and the strained contact, whose strain energy is the learned potential's, at the chemical potentials given, and against the pure element for any added atoms. A relaxation has settled once its forces are under 0.12 eV/Å and the next step promises under 0.03 eV, or once they are under 0.35 eV/Å and two steps have gained under 0.03 eV.", "check_against_measurements": {"summary": "This method failed its comparison with measurements on such contacts. Against published electron barriers of 13 contacts on GaN and AlN, it was 1.16 eV off (root mean square), though studies of n-type and p-type layers differ by more than that among themselves. Within one study, the difference between two contacts was 1.00 eV off, which is worse than the 0.42 eV of predicting none. AlGaN₂, BN, most compounds and interface energies are unchecked. That comparison came before the search was made to favour stoichiometric faces, and a rerun of most of its cases was still worse than predicting none. The calculated gaps of GaN and AlN are 3.15 and 5.61 eV, against a measured 3.43 (Liu et al., MRS Proceedings) and 6.02 (Physical Review B 82, 075208, 2010). So these values are this method's, and aren't known to be a real contact's.", "properties": {}}, "notes": ["on this polar face the barrier is rough, as the potential's slope in the semiconductor's middle is followed in a straight line to the face", "every interface is clean and at 0 K; the search lets the outer 3 to 4 Å of each crystal mix, which for a reactive metal can take up most or all of the contact, as that may be only 11 Å thick", "the search is short and can miss the lowest arrangement, and the barriers have no image lowering or band bending", "the k-mesh is shifted to leave out the zone's centre, so states at a band's very edge aren't sampled; a negative barrier means that the Fermi level lies in the band, and its size is rough", "VASP supplied the band edges' small steps from the k-mesh to the true extrema, and the spin–orbit shift", "the search could add or remove outer atoms, so the element that meets the contact needn't be the one that usually ends this face"], "caution": "Some of these results are doubtful; see the notes after them.", "electron_barrier_eV": 1.28, "hole_barrier_eV": 1.88, "hse06_band_gap_eV": 3.15, "interface_energy_J_per_m2": -0.89, "values_are": "means over the cells", "cells_without_a_result": 0, "barrier_standard_error_eV": 0.27, "barrier_standard_error_is": "from the 0.27 eV by which such a contact's cells usually scatter", "chemical_potentials_against_the_elements_eV": {"Ga": -0.65, "N": -0.65, "Mg": 0.0}, "cells": [{"contact_face": "(0001)", "contact_strains_percent": [0.2, 0.2], "area_angstrom2": 26.4, "formula": "Ga24Mg19N29", "electron_barrier_eV": 1.28, "hole_barrier_eV": 1.88, "interface_energy_J_per_m2": -0.89, "rough_electron_barrier_at_the_opposite_face_eV": 1.98, "depth_of_the_deepest_atom_whose_bonding_differs_from_the_bulks_angstrom": 5.1, "k_mesh": [6, 6, 1], "largest_force_eV_per_angstrom": 0.077, "relaxation_settled": true, "thickest_mixed_layer_angstrom": 6.0, "contact_atoms": 19, "contact_atoms_over_3.6_angstrom_from_the_semiconductors": 6, "structure_from_the_learned_potential": {"lattice_angstrom": [[0.0, 5.523, 0.0], [-4.783, -2.761, 0.0], [-0.05, -2.415, 37.585]], "species": ["Mg", "Mg", "Mg", "N", "N", "Mg", "Mg", "N", "N", "N", "Ga", "Ga", "Ga", "N", "N", "N", "Ga", "Ga", "Ga", "N", "N", "N", "Ga", "Ga", "Ga", "N", "N", "N", "Ga", "Ga", "Ga", "N", "N", "N", "Ga", "Ga", "Ga", "N", "N", "N", "Ga", "Ga", "Ga", "N", "N", "N", "Ga", "Ga", "Ga", "Ga", "Mg", "Mg", "Ga", "Ga", "N", "N", "N", "Mg", "Mg", "Mg", "N", "N", "N", "Mg", "Mg", "Mg", "Mg", "Mg", "Mg", "Mg", "Mg", "Mg"], "cartesian_positions_angstrom": [[-0.4, -0.08, -14.72], [-3.456, -0.309, -14.717], [-1.508, 2.808, -14.356], [-1.889, -0.9, -13.646], [-0.126, 1.57, -13.645], [-1.385, 0.646, -12.227], [-3.316, -1.529, -12.226], [-1.651, 2.727, -10.763], [-3.12, -0.027, -10.743], [-4.771, -2.691, -10.741], [-3.218, 1.821, -10.091], [-0.021, 1.912, -10.031], [-1.543, 4.546, -10.029], [-3.196, 1.836, -8.109], [0.002, 1.854, -8.083], [-1.581, 4.596, -8.082], [-4.774, -2.757, -7.467], [-3.181, 0.005, -7.467], [-1.604, 2.755, -7.461], [-3.186, 0.0, -5.507], [0.002, 0.001, -5.507], [-1.597, 2.759, -5.503], [0.002, 1.842, -4.875], [-1.592, -0.92, -4.875], [-3.189, 1.84, -4.872], [0.0, 1.841, -2.917], [-1.594, -0.92, -2.917], [-3.188, 1.841, -2.917], [-3.188, 0.0, -2.277], [0.0, 0.0, -2.277], [-1.594, 2.761, -2.277], [-3.188, 0.0, -0.32], [0.0, 0.0, -0.32], [-1.594, 2.761, -0.32], [0.0, 1.841, 0.32], [-1.594, -0.92, 0.32], [-3.188, 1.841, 0.32], [0.0, 1.841, 2.277], [-1.594, -0.92, 2.277], [-3.188, 1.841, 2.277], [-3.188, 0.0, 2.917], [0.0, 0.0, 2.917], [-1.594, 2.761, 2.917], [-3.198, 0.004, 4.833], [-0.004, 0.004, 4.9], [-1.591, 2.75, 4.935], [0.021, 1.846, 5.582], [-1.625, -0.916, 5.524], [-3.192, 1.824, 5.589], [-3.109, -0.028, 7.584], [-0.107, -0.38, 7.884], [-0.211, 2.927, 10.0], [-1.959, 0.288, 10.02], [-3.39, 3.041, 10.398], [-0.236, 4.956, 10.05], [-1.873, 2.048, 10.688], [-3.368, -0.687, 10.799], [-0.287, 4.838, 12.757], [-1.831, 2.066, 12.756], [-3.438, -0.651, 12.805], [-3.458, 2.995, 13.732], [-0.264, 3.019, 13.766], [-1.841, 0.242, 13.798], [-0.254, 1.163, 14.831], [-3.451, 1.179, 14.829], [-1.857, 3.914, 14.83], [-3.454, 3.008, 17.575], [-0.258, 2.991, 17.576], [-1.851, 0.24, 17.573], [-1.871, 3.944, 20.17], [-3.434, 1.131, 20.163], [-0.25, 1.162, 20.222]]}, "structure_relaxed_in_r2scan": {"lattice_angstrom": [[0.0, 5.523, 0.0], [-4.783, -2.761, 0.0], [-0.045, -2.372, 37.689]], "species": ["Mg", "Mg", "Mg", "N", "N", "Mg", "Mg", "N", "N", "N", "Ga", "Ga", "Ga", "N", "N", "N", "Ga", "Ga", "Ga", "N", "N", "N", "Ga", "Ga", "Ga", "N", "N", "N", "Ga", "Ga", "Ga", "N", "N", "N", "Ga", "Ga", "Ga", "N", "N", "N", "Ga", "Ga", "Ga", "N", "N", "N", "Ga", "Ga", "Ga", "Ga", "Mg", "Mg", "Ga", "Ga", "N", "N", "N", "Mg", "Mg", "Mg", "N", "N", "N", "Mg", "Mg", "Mg", "Mg", "Mg", "Mg", "Mg", "Mg", "Mg"], "cartesian_positions_angstrom": [[-0.427, -0.066, -14.736], [-3.461, -0.351, -14.744], [-1.48, 2.825, -14.326], [-1.898, -0.89, -13.637], [-0.126, 1.559, -13.631], [-1.391, 0.644, -12.21], [-3.325, -1.528, -12.21], [-1.656, 2.726, -10.764], [-3.117, -0.026, -10.741], [-4.771, -2.687, -10.74], [-3.222, 1.822, -10.086], [-0.024, 1.916, -10.028], [-1.542, 4.544, -10.027], [-3.198, 1.837, -8.107], [-0.0, 1.855, -8.083], [-1.582, 4.594, -8.082], [-4.776, -2.758, -7.466], [-3.182, 0.006, -7.467], [-1.606, 2.754, -7.458], [-3.187, 0.0, -5.508], [0.001, 0.002, -5.508], [-1.596, 2.76, -5.503], [0.001, 1.841, -4.874], [-1.594, -0.92, -4.874], [-3.189, 1.84, -4.872], [0.0, 1.841, -2.917], [-1.594, -0.92, -2.917], [-3.188, 1.841, -2.917], [-3.188, 0.0, -2.277], [0.0, 0.0, -2.277], [-1.594, 2.761, -2.277], [-3.188, 0.0, -0.32], [0.0, 0.0, -0.32], [-1.594, 2.761, -0.32], [0.0, 1.841, 0.32], [-1.594, -0.92, 0.32], [-3.188, 1.841, 0.32], [0.0, 1.841, 2.277], [-1.594, -0.92, 2.277], [-3.188, 1.841, 2.277], [-3.188, 0.0, 2.917], [0.0, 0.0, 2.917], [-1.594, 2.761, 2.917], [-3.192, -0.002, 4.8], [0.004, 0.004, 4.913], [-1.588, 2.752, 4.938], [0.041, 1.857, 5.56], [-1.636, -0.909, 5.566], [-3.18, 1.801, 5.589], [-3.053, 0.048, 7.626], [-0.093, -0.338, 7.902], [-0.212, 2.895, 10.043], [-2.014, 0.279, 9.994], [-3.406, 3.027, 10.438], [-0.252, 4.94, 10.044], [-1.884, 2.03, 10.742], [-3.379, -0.71, 10.888], [-0.328, 4.836, 12.803], [-1.868, 2.059, 12.802], [-3.471, -0.661, 12.87], [-3.494, 2.988, 13.809], [-0.299, 3.013, 13.834], [-1.876, 0.238, 13.865], [-0.292, 1.156, 14.873], [-3.485, 1.174, 14.87], [-1.89, 3.907, 14.874], [-3.483, 2.997, 17.64], [-0.285, 2.99, 17.647], [-1.882, 0.24, 17.636], [-1.907, 3.949, 20.249], [-3.465, 1.129, 20.253], [-0.29, 1.155, 20.311]]}}], "notes_on_the_results": {"known_limit": "This design's search didn't favour stoichiometric faces.", "notes": ["in cell 1 one or more of the contact's atoms have at least four N neighbours, as in their nitride, which the mixed layer's thickness can miss; the barrier is that of this reacted interface", "in cell 1 the two interfaces together hold much more N than the semiconductor's formula gives, as the search could add and remove atoms; a real contact with less N to draw on could have another barrier", "the chemical potentials given are in the middle of the range that the two crystals allow; the search could add or remove atoms at those, as if from a reservoir, and the interface energy includes what that gained; had the two crystals been their only source, with pure elements left over, the same cells would give about 0.1 J/m², or less if those elements reacted in turn", "in its cell the two crystals have mixed, so the interface isn't abrupt: the barrier there is that of the mixed layer found, and not of the contact's own crystal and face, and the interface energy includes the heat of that reaction, as far as this thin cell and short search let it go"]}, "run_times": ["structure search with the learned potential PET-MAD, 2 runs (72 to 160 atoms): 353 to 643 s each on 16 vCPUs (AMD EPYC).", "r²SCAN relaxation in our DFT code (72 atoms): 99 s on 16 vCPUs (AMD EPYC).", "r²SCAN single point in our DFT code (72 atoms): 177 s on 16 vCPUs (AMD EPYC)."]}